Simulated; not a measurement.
{"formula": "K3Sc2PaS6", "space_group": "C2/m", "property": "relaxed structure and formation energy", "method": {"name": "r²SCAN", "program": "dft", "known_error": "On compounds of Pa to Cm in our tests, with or without rVV10, it missed over 50 measured formation enthalpies by 0.07 to 0.08 eV per atom and 147 volumes by 2.2% on average. Its competing phases and elements may have used any of our builds. Put on one zero, their energies agreed within 0.13 meV per atom in nine of ten, but about one magnetic run in fifty ended in another state."}, "notes": ["A learned potential took the relaxation's first steps, and DFT finished it. No distortion of lower symmetry was looked for, except any that an order of spins or orbitals brings, so the crystal may be unstable against one.", "The values with spin–orbit coupling rest on a further run, with no atom moved and the spins started along c. All the others leave it out. With Pa to Cm we haven't tested the coupling's effect on the formation energy against measurement, and it can differ much between functionals and between programs.", "The hull is built from a list of measured and predicted phases of these elements, in the same method. Most of those were relaxed by a learned potential and then loosely by DFT, which in a few left the potential's cell as it was.", "In our tests the cohesive energies of 22 transition metals missed by 0.4 eV per atom on average, and a compound carries its elements' errors in proportion.", "In our tests the cohesive energies of Th to Cm missed by up to 1 eV per atom.", "The states at the Fermi level are averaged over about 0.1 eV.", "A label such as K1 counts that element's sites, in the structure's order.", "The formation energy is relative to bcc K, hcp Sc (ferromagnetic in r²SCAN, unlike the real metal; the moments lower that metal by about 40 meV per Sc atom), tetragonal Pa and orthorhombic S₈.", "Our list of phases has no other structure of this formula, so none was compared.", "Few compounds of Pa have been made, so a missing competing phase is likelier than usual.", "A partly filled 5f shell has several states in r²SCAN, and a calculation can end in one that is up to 0.1 eV per atom above the lowest, with another gap and another ranking of the magnetic orders.", "The moments on protactinium are the spins alone, without the orbital moment, which opposes the spin and is usually as large or larger. The real moments on protactinium, and their order, may be quite different, or they may vanish.", "Protactinium has no stable isotope, so this crystal is radioactive.", "r²SCAN puts the filled 5f levels of protactinium too high and the empty ones too low, which can close a gap.", "r²SCAN can give a metal moments that are too large, or that the real one lacks, and can choose the wrong order."], "values": {"formation_energy_eV_per_atom": -1.923, "energy_above_hull_meV_per_atom": 34, "cohesive_energy_eV_per_atom": 4.82, "band_gap_eV": 0.0, "states_at_fermi_level_per_eV_per_atom": 0.47, "unenhanced_sommerfeld_coefficient_mJ_per_K2_per_mol_of_atoms": 1.12, "density_g_per_cm3": 3.6, "volume_Å3_per_atom": 24.26, "magnetic_order": "antiferromagnetic", "kind_of_order_is_decided_in_this_method": true, "net_moment_μB_per_formula_unit": 0.0, "formation_energy_with_spin_orbit_eV_per_atom": -1.923, "band_gap_with_spin_orbit_eV": 0.0, "states_at_fermi_level_with_spin_orbit_per_eV_per_atom": 0.48, "dimensions_of_bonding": 3, "is_polar": false, "nearest_neighbours_Å": {"Sc–S": 2.66, "Pa–S": 2.75, "K–S": 3.1}, "neighbours": {"K1": "6 S (2 at 3.10 and 4 at 3.18 Å) [KS₆ octahedron, angles 76 to 104°]", "K2": "6 S (2 at 3.11 and 4 at 3.18 Å) [KS₆ octahedron, angles 75 to 105°]", "Sc": "6 S at 2.66 Å [ScS₆ octahedron, angles 85 to 93°]", "Pa": "6 S at 2.75 Å [PaS₆ octahedron, angles 85 to 95°]", "S1": "2 Sc at 2.66 Å, 1 Pa at 2.75 Å and 3 K (1 at 3.10 and 2 at 3.18 Å)", "S2": "2 Sc at 2.66 Å, 1 Pa at 2.75 Å and 3 K (1 at 3.11 and 2 at 3.18 Å)"}, "shortest_distances_of_other_pairs_Å": {"K–K": 3.89, "Sc–Sc": 3.91, "Sc–Pa": 3.91}, "lowest_mixture_of_other_formulas": [{"formula": "KScS2", "space_group": "R-3m", "share_of_atoms": 0.667, "formation_energy_eV_per_atom": -2.033}, {"formula": "K2PaS3", "space_group": "C2/m", "share_of_atoms": 0.167, "formation_energy_eV_per_atom": -1.816, "structure_is_from": "Alexandria"}, {"formula": "KPa2S3", "space_group": "P6_3/mmc", "share_of_atoms": 0.167, "formation_energy_eV_per_atom": -1.794, "structure_is_by_analogy": true}], "energy_above_that_mixture_meV_per_atom": 34}, "structure": {"cell": {"a": 6.777, "b": 11.741, "c": 7.659, "beta": 107.18}, "sites": [["K", "2a", 0, 0, 0], ["K", "4g", 0, 0.3345, 0], ["Sc", "4h", 0, 0.1668, 0.5], ["Pa", "2d", 0, 0.5, 0.5], ["S", "4i", 0.2219, 0, 0.6987], ["S", "8j", 0.2386, 0.3278, 0.699]], "relaxed_in": "r²SCAN", "before_relaxation": {"source": "a calculated one from the Alexandria database", "space_group": "C2/m", "cell": {"a": 6.767, "b": 11.722, "c": 7.707, "beta": 107.02}, "sites": [["K", "2a", 0, 0, 0], ["K", "4g", 0, 0.3333, 0], ["Sc", "4h", 0, 0.1667, 0.5], ["Pa", "2d", 0, 0.5, 0.5], ["S", "4i", 0.2252, 0, 0.6979], ["S", "8j", 0.2364, 0.3296, 0.6979]]}}, "notes_on_the_results": {"notes": ["Through its 6 S, Sc shares edges with 3 Sc and 3 Pa. Through its 6 S, Pa shares edges with 6 Sc. That count leaves out K."]}, "run_times": {"relaxation_and_ground_state": ["The learned potential PET-MAD, first guess at the structure, which DFT may not use (12 atoms): 12 s on 4 vCPUs (Intel Xeon).", "r²SCAN single point, 2 runs (12 atoms): 19 s (108 k-points, light settings) and 23 s (32 k-points, spin-polarised) on 4 vCPUs (Intel Xeon).", "r²SCAN single point, 11 runs (spin-polarised): from 8 s (12 atoms, 144 k-points, light settings) to 77 s (24 atoms, 180 k-points) on 16 vCPUs, summing to 4.4 min.", "r²SCAN relaxation (12 atoms, 180 k-points, spin-polarised, 5 steps): 26 s on 16 vCPUs (AMD EPYC).", "r²SCAN single point with band energies (24 atoms, 180 k-points, bands at 117 k-points, spin-polarised): 2.7 min on 16 vCPUs (Intel Xeon).", "r²SCAN single point with density of states (24 atoms, 45 k-points, 360-point k-mesh for the density of states, spin-polarised): 69 s on 16 vCPUs (Intel Xeon).", "r²SCAN+SOC single point with density of states (24 atoms, 45 k-points, 360-point k-mesh for the density of states): 2.1 min on 16 vCPUs (AMD EPYC).", "Together these used 2.9 vCPU-hours."]}}